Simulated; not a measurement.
{"formula": "MnCoB", "space_group": "Pnma", "property": "electric field gradients and quadrupole couplings", "method": {"name": "r²SCAN", "program": "dft", "known_error": "In our tests on 74 crystals, none a known magnet or with a U, 83 quadrupole couplings lay typically 10% from the measured ones, but small ones can be far off, and in four salts with nearly degenerate d orbitals Fe's Mössbauer splittings were mostly 1.6 to 3 times too large."}, "notes": ["The gradients are for atoms at rest. Vzz is the tensor's principal value of largest size. A coupling is the size of eQVzz/h, for the isotope's tabulated quadrupole moment Q (Stone, IAEA, INDC(NDS)-0833, 2021).", "The gradients are those of the magnetic state, whose order, uneven filling of the orbitals or slight distortion can give a site a gradient or an asymmetry that the structure's symmetry forbids. Where it makes a site's atoms differ, the largest is given. An NQR line leaves out the hyperfine field of that order, which would split it.", "The remaining notes are on the crystal's structure and ground state.", "r²SCAN puts the magnetic metals Cr, Fe and Co too low in energy beside many of their compounds, so one that has been made can seem unstable, most of all where that element is among its competing phases.", "r²SCAN can give a metal moments that are too large, or that the real one lacks, and can choose the wrong order.", "r²SCAN's large moments on Mn made several metals' volumes over 5% too large in our tests."], "caution": "Some of these results are doubtful; see the notes after them.", "structure": {"cell": {"a": 5.717, "b": 2.965, "c": 6.745}, "sites": [["Mn", "4c", 0.0292, 0.25, 0.1705], ["Co", "4c", 0.1498, 0.25, 0.5609], ["B", "4c", 0.2707, 0.25, 0.8617]], "relaxed_in": "r²SCAN", "starting_structure": "a calculated one from the Open Quantum Materials Database"}, "values": {"sites": {"Mn": {"Vzz_1e21_V_per_m2": 0.51, "asymmetry": 0.34, "isotope": "55Mn", "quadrupole_coupling_size_MHz": 4.05, "highest_NQR_line_MHz": 1.19}, "Co": {"Vzz_1e21_V_per_m2": 4.56, "asymmetry": 0.47, "isotope": "59Co", "quadrupole_coupling_size_MHz": 46.3, "highest_NQR_line_MHz": 9.69}, "B": {"Vzz_1e21_V_per_m2": -0.35, "asymmetry": 0.2, "Vzz_axis": "at 48° to its shortest bond (to Co)", "isotope": "11B", "quadrupole_coupling_size_MHz": 0.346, "highest_NQR_line_MHz": 0.174}}}, "ground_state": {"method": "r²SCAN", "program": "dft", "energy_above_hull_meV_per_atom": 56, "magnetic_order": "ferromagnetic"}, "notes_on_the_results": {"notes": ["By Löwdin's projections, B's p orbital along the axis of Vzz holds 1.02 electrons, and the two across it 0.96 each on average. These counts move charge from anions to cations, so they compare only between sites with like neighbours, and to about 0.03 electron. In our tests an imbalance of under 0.2 electron followed the gradient poorly.", "At Mn and Co, a coarser mesh of k-points may change the gradient by up to a quarter, or by 0.04 × 10²¹ V/m² where it is small.", "The remaining notes are on the crystal's structure and ground state.", "The crystal lies 56 meV per atom above another structure of this formula, one from Alexandria in space group Pmma."]}, "run_times": {"this_property": ["r²SCAN single point with electric field gradients, 2 runs (12 atoms, spin-polarised): 40 s (720 k-points) and 88 s (1,680 k-points) on 16 vCPUs (AMD EPYC).", "r²SCAN single point (12 atoms, 720 k-points, spin-polarised): 54 s on 16 vCPUs (AMD EPYC).", "Together these used 49 vCPU-minutes."]}}